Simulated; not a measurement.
{"formula": "Pd2Pt4Sn", "space_group": "P1", "property": "Mössbauer parameters", "of": {"nucleus": "119Sn"}, "method": {"name": "r²SCAN", "program": "dft", "known_error": "In our tests its isomer shifts missed 27 measured ones by 0.12 mm/s on average, and its splittings were typically a quarter off, and too large for tin(II)."}, "notes": ["The parameters are for atoms at rest. Velocities are for the γ ray of 23.87 keV. The splitting has the sign of eQVzz, for the excited level's tabulated quadrupole moment Q of −132 mb (Stone, IAEA, INDC(NDS)-0833, 2021). A site's number counts its element's sites in the structure's order.", "The isomer shift is against CaSnO₃ or SnO₂, from the density at the nucleus by a straight line that is fitted to the measured shifts of 27 sites. How well it ranks similar crystals hasn't been tested.", "Spin–orbit coupling is left out, which can move the gradients at and beside Pt and Sn. In our tests it moved some heavy elements' by next to nothing, and Bi's in Bi₂Se₃ by over half."], "values": {"sites": {"Sn1": {"isomer_shift_mm_per_s": 1.2, "quadrupole_splitting_mm_per_s": -0.34, "Vzz_1e21_V_per_m2": 4.04, "asymmetry": 0.39, "Vzz_axis": "at 75° to its shortest bond (to Pd)"}, "Sn2": {"isomer_shift_mm_per_s": 1.23, "quadrupole_splitting_mm_per_s": -0.39, "Vzz_1e21_V_per_m2": 4.24, "asymmetry": 0.78, "Vzz_axis": "at 80° to its shortest bond (to Pt)"}}, "mean_isomer_shift_mm_per_s": 1.21}, "structure": {"cell": {"a": 5.488, "b": 6.663, "c": 7.316, "alpha": 63.34, "beta": 69.04, "gamma": 73.87}, "sites": [["Pd", "1a", 0, 0, 0], ["Pd", "1a", 0.0873, 0.377, 0.0377], ["Pd", "1a", 0.3743, 0.5239, 0.6092], ["Pd", "1a", 0.8576, 0.4266, 0.7198], ["Pt", "1a", 0.147, 0.5689, 0.2923], ["Pt", "1a", 0.2903, 0.1403, 0.5745], ["Pt", "1a", 0.5149, 0.093, 0.8926], ["Pt", "1a", 0.5751, 0.2864, 0.1444], ["Pt", "1a", 0.6667, 0.6573, 0.1856], ["Pt", "1a", 0.7228, 0.8551, 0.4307], ["Pt", "1a", 0.8037, 0.2372, 0.4653], ["Pt", "1a", 0.9415, 0.8115, 0.7482], ["Sn", "1a", 0.2373, 0.9514, 0.3169], ["Sn", "1a", 0.4271, 0.709, 0.863]], "relaxed_in": "r²SCAN", "starting_structure": "a calculated one from the Alexandria database"}, "ground_state": {"method": "r²SCAN", "program": "dft", "energy_above_hull_meV_per_atom": 62, "magnetic_order": "none"}, "notes_on_the_results": {"notes": ["By Löwdin's projections, Sn1's valence shell holds 1.33 s and 2.66 p electrons, of which the p orbital along the axis of Vzz holds 0.87 electrons, and the two across it 0.90 each on average; Sn2's valence shell holds 1.33 s and 2.66 p electrons, of which the p orbital along the axis of Vzz holds 0.87 electrons, and the two across it 0.90 each on average. These counts move charge from anions to cations, so they compare only between sites with like neighbours, and to about 0.03 electron. In our tests an imbalance of under 0.2 electron followed the gradient poorly. In a few test crystals an s electron was worth about +3.6 mm/s of shift, and a p electron −0.4."]}, "run_times": {"this_property": ["r²SCAN single point with electric field gradients, 2 runs (14 atoms): 81 s (441 k-points) and 3.4 min (972 k-points) on 16 vCPUs (Intel Xeon).", "r²SCAN single point (14 atoms, 441 k-points): 1.9 min on 16 vCPUs (Intel Xeon).", "Together these used 1.8 vCPU-hours."]}}